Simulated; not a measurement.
{"formula": "TlPb2PuBr8", "space_group": "P2/m", "property": "magnetic ground state among collinear orders", "method": {"name": "r²SCAN+rVV10", "program": "dft", "known_error": "On compounds of Ce, Yb and the actinides in our tests, it told rightly whether a magnet has a net moment or is an antiferromagnet in 29 of 41, and gave moments to 30 of 43 that have no magnetic order."}, "notes": ["The moments are spins alone, and a site's is that within a sphere whose radius is about 0.4 of its atom's shortest bond.", "The values with spin–orbit coupling rest on a further run, with no atom moved and the spins started along c. All the others leave it out. A small change in an actinide's spin doesn't show that the coupling matters little.", "A partly filled 5f shell has several states in r²SCAN, and a calculation can end in one that is up to 0.1 eV per atom above the lowest, with another gap and another ranking of the magnetic orders.", "The moments on plutonium are the spins alone, without the orbital moment, which opposes the spin and is usually as large or larger. The real moments on plutonium, and their order, may be quite different, or they may vanish. With five 5f electrons plutonium's real moment is about 1 μB at most, and with six it is zero, so a larger spin here doesn't mean a larger real moment.", "r²SCAN puts the filled 5f levels of plutonium too high and the empty ones too low, so the real gap may be much wider than r²SCAN's, as it was by 1.5 to 2 eV in our tests of three dioxides.", "With spin–orbit coupling a gap in r²SCAN+rVV10 is usually too narrow, so it needn't be nearer the real one than the gap without."], "caution": "Some of these results are doubtful; see the notes after them.", "values": {"magnetic_order": "ferromagnetic", "kind_of_order_is_decided_in_this_method": false, "net_moment_μB_per_formula_unit": 5.0, "magnetisation_T": 0.13, "site_moments_μB": {"Pu": 4.8}, "with_spin_orbit": {"sizes_of_spin_moments_μB": {"Pu": 4.62}, "net_spin_moment_μB_per_formula_unit": 4.84}, "without_it_on_the_same_k_points": {"sizes_of_spin_moments_μB": {"Pu": 4.8}, "net_spin_moment_μB_per_formula_unit": 5.0}}, "structure": {"cell": {"a": 6.877, "b": 9.08, "c": 7.057, "beta": 90.84}, "sites": [["Tl", "1a", 0, 0, 0], ["Pb", "2l", 0.5, 0.2476, 0.5], ["Pu", "1b", 0, 0.5, 0], ["Br", "2m", 0.2557, 0, 0.6224], ["Br", "2n", 0.2331, 0.5, 0.6584], ["Br", "4o", 0.2585, 0.2774, 0.1405]], "relaxed_in": "r²SCAN+rVV10", "starting_structure": "a calculated one from the Alexandria database"}, "ground_state": {"method": "r²SCAN+rVV10", "program": "dft", "energy_above_hull_meV_per_atom": 72}, "notes_on_the_results": {"notes": ["By their coarse meshes of k-points, the list's energies can be several meV off.", "The magnetic order is undecided, since the lowest states are too close to rank with confidence. One of them has opposed spins and no net moment, and the values are for another.", "This is the lowest state found from nine collinear starts. The list's distances and energies, per Pu, are from rougher runs with fewer k-points, on the structure relaxed from parallel spins. With the full k-points, and relaxed only where that promised a gain, the best other state lies within 0.1 meV per Pu of it. The list leaves out further states, from +14.4 up."]}}